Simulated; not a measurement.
{"formula": "La4Y5Sc2", "space_group": "C2/m", "property": "orbital make-up of the electronic states", "method": {"name": "r²SCAN, with Löwdin's projections of the states", "program": "our DFT code", "known_error": "In our tests on 61 crystals, our DFT code and VASP agreed within 0.05 eV on a centre and 1 point on a share nine times in ten, but another choice of orbitals often changes a share by 10 to 60% of itself, and typically moves a centre by 0.1 eV, or by 0.3 for an early metal's d and 0.7 for a metal's p."}, "notes": ["Our DFT code projects the states on free atoms' orbitals, made orthogonal by Löwdin's method, and our own script averages over energy, so counts and shares are approximate.", "A shell's centre is the mean energy of the middle 80% of its filled states, over all its element's atoms, and its marks are the means around their 10% and 90% points. Its count includes its share of the bonds, so a formally empty shell has one too.", "Energies are from the Fermi level, and states are counted down to −12 eV, or −17 for La 5d, Y 4d and Sc 3d. A shell may have gaps between its marks, so its centre is a mean and needn't be a level. Weight in a distant band can pull a mark far out, and the centre too.", "Densities of states are of both spins, and are converged to about 5%, except beside narrow peaks and in dips. Those at the Fermi level are averaged over about 0.1 eV, so beside a steep edge they take in its tail.", "The rest of the states lies in shells that aren't named, such as most elements' outer s, or in no orbital, as between the atoms. Most metals' empty p shells aren't projected on, so their neighbours' counts and shares take in part of that weight.", "The d shells of La, Y and Sc are wide enough to take in part of the neighbours' states, so their weight in the filled states and at the Fermi level can be too high.", "The f shell of La is empty in the free atom, so its count is mixed in from other states, and its weight in the filled states and at the Fermi level depends much on the projection."], "caution": "The crystal's structure or ground state is in some doubt; see the notes after the results.", "structure": {"cell": {"a": 18.935, "b": 5.607, "c": 6.972, "beta": 94.19}, "sites": [["La", "4i", 0.1806, 0, 0.8781], ["La", "4i", 0.4403, 0, 0.3043], ["Y", "2a", 0, 0, 0], ["Y", "4i", 0.2494, 0, 0.3687], ["Y", "4i", 0.3695, 0, 0.8004], ["Sc", "4i", 0.0767, 0, 0.4359]], "relaxed_in": "r²SCAN", "starting_structure": "a calculated one from the Alexandria database"}, "values": {"filled_shells": {"La 5d": {"electrons_per_atom": 2.5, "centre_eV": -0.99, "lower_mark_eV": -2.0, "upper_mark_eV": -0.2}, "La 4f": {"electrons_per_atom": 0.1, "centre_eV": -0.53, "lower_mark_eV": -1.3, "upper_mark_eV": -0.1}, "Y 4d": {"electrons_per_atom": 1.9, "centre_eV": -0.88, "lower_mark_eV": -1.9, "upper_mark_eV": -0.2}, "Sc 3d": {"electrons_per_atom": 1.6, "centre_eV": -0.8, "lower_mark_eV": -1.7, "upper_mark_eV": -0.1}}, "states_at_the_fermi_level_per_eV_per_atom": 1.45, "mean_states_per_eV_per_atom_in_ranges_from_the_fermi_level": {"−1.5 to 0 eV": 1.34, "−0.3 to 0 eV": 1.35, "0 to 0.3 eV": 1.37, "0 to 1.5 eV": 1.69}, "shares_at_the_fermi_level_percent": {"Y 4d": 40, "La 5d": 28, "Sc 3d": 18, "La 4f": 4, "the rest": 11}, "states_at_the_fermi_level_per_eV_per_atom_of_its_element": {"La 5d": 1.1, "La 4f": 0.14, "Y 4d": 1.26, "Sc 3d": 1.44}}, "ground_state": {"method": "r²SCAN", "program": "our DFT code", "energy_above_hull_meV_per_atom": 85, "magnetic_order": "antiferromagnetic"}, "notes_on_the_results": {"notes": ["Within 1.5 eV of the Fermi level the density of states, per eV and atom and averaged over about 0.1 eV, is highest (2.04) at +0.60 eV. Within 1.5 eV of the Fermi level it is lowest (1.00) at the lower end of that range.", "The remaining notes are on the crystal's structure and ground state.", "DFT often gives a metal weak moments that the real one lacks, so this one's may not be real."]}, "run_times": {"this_property": ["Our DFT code, r²SCAN single point with density of states, 2 runs (11 atoms, 245 k-points, 1,440-point k-mesh for the density of states, spin-polarised): 8.6 to 11 min each on 16 vCPUs (AMD EPYC)."]}}